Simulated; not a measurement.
{"formula": "C12H2Cl2N8O14", "space_group": "P2_1/c", "property": "relaxed structure and formation energy", "method": {"name": "r²SCAN+rVV10", "program": "dft", "known_error": "On molecular and organic crystals with hydrogen in our tests, none with a Hubbard U, it put 14 formation energies 0.1 eV per atom below their measured enthalpies, and made volumes 5% too small, on average. Its competing phases and elements may have used any of our builds. Put on one zero, their energies agreed within 0.13 meV per atom in nine of ten, but about one magnetic run in fifty ended in another state."}, "notes": ["The hull is built from a list of measured and predicted phases of these elements, in the same method. Most of those were relaxed by a learned potential and then loosely by DFT, which in a few left the potential's cell as it was.", "The cohesive energy is relative to free atoms, and not to free molecules.", "An organic compound can lie far above the hull and still keep, since its bonds change only over high barriers.", "The groups are judged by their atoms' distances, and leave out bonds to metals.", "A label such as C1 counts that element's sites, in the structure's order.", "The formation energy is relative to graphite, H₂ molecules, O₂ molecules, N₂ molecules and Cl₂ molecules.", "Our list of phases has no other structure of this formula, so none was compared."], "caution": "Some of these results are doubtful; see the notes after them.", "values": {"formation_energy_eV_per_atom": -0.1, "energy_above_hull_meV_per_atom": 745, "cohesive_energy_eV_per_atom": 4.79, "band_gap_eV": 1.97, "gap_is_direct": false, "least_direct_gap_eV": 1.99, "density_g_per_cm3": 2.03, "volume_Å3_per_atom": 11.93, "magnetic_order": "none", "covalent_groups_of_non_metals_per_formula_unit": {"C12H2Cl2N8O14": 1}, "dimensions_of_bonding": 0, "is_polar": false, "nearest_neighbours_Å": {"H–O": 1.0, "O–N": 1.21, "N–N": 1.28, "C–O": 1.31, "C–N": 1.37, "C–C": 1.38, "C–Cl": 1.69}, "neighbours": {"C1": "1 O at 1.31 Å and 2 C at 1.40 and 1.43 Å", "C2, C3, C4 and C6": "1 N at 1.37 to 1.48 Å and 2 C at 1.38 to 1.43 Å", "C5": "2 C at 1.39 and 1.40 Å (118° apart) and 1 Cl at 1.69 Å", "H": "1 O at 1.00 Å, facing 1 N at 1.68 Å (O–H···N 143°)", "O1": "1 H at 1.00 Å and 1 C at 1.31 Å", "O2, O3, O4, O5, O6 and O7": "1 N at 1.21 to 1.22 Å", "N1": "1 N at 1.28 Å and 1 C at 1.37 Å (N–N–C 116°)", "N2, N3 and N4": "2 O at 1.21 to 1.22 Å (126 to 127° apart) and 1 C at 1.46 to 1.48 Å", "Cl": "1 C at 1.69 Å"}, "lowest_mixture_of_other_formulas": [{"formula": "CO2", "space_group": "Pa-3", "share_of_atoms": 0.553, "formation_energy_eV_per_atom": -1.384, "structure_is_from": "the Materials Project"}, {"formula": "N2", "space_group": "P4_2/mnm", "share_of_atoms": 0.197, "formation_energy_eV_per_atom": -0.047, "structure_is_from": "the Materials Project"}, {"formula": "C", "share_of_atoms": 0.118}, {"formula": "NH4Cl", "space_group": "P-43m", "share_of_atoms": 0.079, "formation_energy_eV_per_atom": -0.706, "structure_is_from": "the Materials Project"}, {"formula": "C2Cl6", "space_group": "Pnma", "share_of_atoms": 0.053, "formation_energy_eV_per_atom": -0.301, "structure_is_from": "the Materials Project"}], "energy_above_that_mixture_meV_per_atom": 745}, "structure": {"cell": {"a": 11.377, "b": 5.332, "c": 15.159, "beta": 99.46}, "sites": [["C", "4e", 0.1062, 0.1623, 0.3772], ["C", "4e", 0.1257, 0.5188, 0.9472], ["C", "4e", 0.1933, 0.1912, 0.3229], ["C", "4e", 0.2324, 0.654, 0.9584], ["C", "4e", 0.3002, 0.061, 0.3362], ["C", "4e", 0.319, 0.6153, 0.9059], ["H", "4e", 0.04, 0.7431, 0.5925], ["O", "4e", 0.0118, 0.1934, 0.863], ["O", "4e", 0.0832, 0.1955, 0.6893], ["O", "4e", 0.188, 0.0079, 0.0349], ["O", "4e", 0.2243, 0.5571, 0.248], ["O", "4e", 0.3413, 0.7185, 0.5908], ["O", "4e", 0.4057, 0.4994, 0.4292], ["O", "4e", 0.4794, 0.1814, 0.5838], ["N", "4e", 0.0484, 0.5631, 0.0063], ["N", "4e", 0.1652, 0.134, 0.7473], ["N", "4e", 0.2564, 0.6687, 0.5343], ["N", "4e", 0.4241, 0.7225, 0.4183], ["Cl", "4e", 0.3975, 0.1032, 0.2643]], "relaxed_in": "r²SCAN+rVV10", "before_relaxation": {"source": "a measured one from the Crystallography Open Database", "space_group": "P2_1/c", "cell": {"a": 11.43, "b": 5.451, "c": 15.427, "beta": 98.6}, "sites": [["C", "4e", 0.1067, 0.1557, 0.3767], ["C", "4e", 0.1257, 0.5163, 0.9459], ["C", "4e", 0.1929, 0.1817, 0.323], ["C", "4e", 0.2311, 0.6493, 0.9569], ["C", "4e", 0.298, 0.0543, 0.3345], ["C", "4e", 0.3176, 0.6145, 0.9045], ["H", "4e", 0.0339, 0.7496, 0.6062], ["O", "4e", 0.0125, 0.1968, 0.8607], ["O", "4e", 0.1012, 0.217, 0.6849], ["O", "4e", 0.1876, 0.0013, 0.0291], ["O", "4e", 0.2123, 0.5532, 0.2546], ["O", "4e", 0.3314, 0.7281, 0.5888], ["O", "4e", 0.4076, 0.5107, 0.4237], ["O", "4e", 0.4812, 0.1704, 0.5804], ["N", "4e", 0.0477, 0.5607, 0.0061], ["N", "4e", 0.1668, 0.147, 0.7482], ["N", "4e", 0.2528, 0.675, 0.5306], ["N", "4e", 0.4238, 0.7315, 0.4166], ["Cl", "4e", 0.3961, 0.0896, 0.2629]]}}, "measured": ["Measured at 153 K: a = 11.430 Å, b = 5.451 Å, c = 15.427 Å and β = 98.60° (Yang et al., Chemical communications (Cambridge, England), 2018; COD 7122196). The relaxed volume is 4.6% smaller. In the measured cell, the relaxed fractional coordinates put every atom within 0.26 Å of its measured place."], "notes_on_the_results": {"notes": ["DFT reaches this structure both by itself and after a learned potential has taken the relaxation's first steps. No distortion of lower symmetry was looked for, except any that an order of spins or orbitals brings, so the crystal may be unstable against one.", "The strongest bonds, judged by their lengths, form separate C₁₂H₂O₁₄N₈Cl₂ groups, and the shortest contact between those is O–O at 2.77 Å.", "No moments survive from a start with parallel spins.", "The band gap is indirect, from Γ to a point near k = (0, 0.4, 0). The least direct gap lies at Γ. Here k is in the reciprocal axes of the conventional cell.", "In our tests on crystals of molecules, so narrow a gap in r²SCAN+rVV10 was typically 25 to 40% narrower than HSE06's, which may itself be too narrow."]}, "run_times": {"relaxation_and_ground_state": ["The learned potential PET-MAD, first guess at the structure, which DFT may not use (76 atoms): 36 s on 4 vCPUs (AMD EPYC).", "r²SCAN+rVV10 single point, 2 runs (76 atoms, 12 k-points, spin-polarised): 34 to 37 s each on 16 vCPUs (Intel Xeon).", "r²SCAN+rVV10 relaxation, 3 runs (76 atoms): from 36 s (48 k-points, 2 steps) to 62 s (8 k-points, 11 steps) on 16 vCPUs (Intel Xeon), summing to 2.4 min.", "r²SCAN+rVV10 single point with band energies, 2 runs (76 atoms, 12 k-points): 25 s (bands at 39 k-points) and 32 s (bands at 46 k-points) on 16 vCPUs (Intel Xeon).", "Together these used 75 vCPU-minutes."]}}